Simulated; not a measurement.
{"formula": "CaAuGaAl", "space_group": "Cmc2_1", "property": "orbital make-up of the electronic states", "method": {"name": "r²SCAN, with Löwdin's projections of the states", "program": "our DFT code", "known_error": "In our tests on 61 crystals, our DFT code and VASP agreed within 0.05 eV on a centre and 1 point on a share nine times in ten, but another choice of orbitals often changes a share by 10 to 60% of itself, and typically moves a centre by 0.1 eV, or by 0.3 for an early metal's d and 0.7 for a metal's p."}, "notes": ["Our DFT code projects the states on free atoms' orbitals, made orthogonal by Löwdin's method, and our own script averages over energy, so counts and shares are approximate.", "A shell's centre is the mean energy of the middle 80% of its filled states, over all its element's atoms, and its marks are the means around their 10% and 90% points. Its count includes its share of the bonds, so a formally empty shell has one too.", "Energies are from the Fermi level, and states are counted down to −12 eV, or −17 for Ga 4s, Ga 4p and Al 3p. A shell may have gaps between its marks, so its centre is a mean and needn't be a level. Weight in a distant band can pull a mark far out, and the centre too.", "Densities of states are of both spins, and are converged to about 5%, except beside narrow peaks and in dips. Those at the Fermi level are averaged over about 0.1 eV, so beside a steep edge they take in its tail.", "The rest of the states lies in shells that aren't named, such as most elements' outer s, or in no orbital, as between the atoms. Most metals' empty p shells aren't projected on, so their neighbours' counts and shares take in part of that weight.", "The empty d shell of Ca is projected on for the shares, and not for the counts.", "The d shell of Ca is wide enough to take in part of the neighbours' states, so its weight at the Fermi level can be too high.", "These states are calculated without spin–orbit coupling, which would split Au 5d."], "structure": {"cell": {"a": 4.43, "b": 10.329, "c": 6.881}, "sites": [["Ca", "4a", 0, 0.0799, 0], ["Au", "4a", 0, 0.2083, 0.4986], ["Ga", "4a", 0, 0.3747, 0.1975], ["Al", "4a", 0, 0.3628, 0.8104]], "relaxed_in": "r²SCAN", "starting_structure": "a calculated one from the Open Quantum Materials Database"}, "values": {"filled_shells": {"Au 5d": {"electrons_per_atom": 9.6, "centre_eV": -5.45, "lower_mark_eV": -6.4, "upper_mark_eV": -4.2}, "Ga 4s": {"electrons_per_atom": 1.3, "centre_eV": -6.45, "lower_mark_eV": -9.0, "upper_mark_eV": -2.0}, "Ga 4p": {"electrons_per_atom": 2.6, "centre_eV": -2.88, "lower_mark_eV": -6.7, "upper_mark_eV": -0.5}, "Al 3p": {"electrons_per_atom": 2.5, "centre_eV": -3.04, "lower_mark_eV": -7.4, "upper_mark_eV": -0.5}}, "states_at_the_fermi_level_per_eV_per_atom": 0.26, "mean_states_per_eV_per_atom_in_ranges_from_the_fermi_level": {"−1.5 to 0 eV": 0.44, "−0.3 to 0 eV": 0.32, "0 to 0.3 eV": 0.24, "0 to 1.5 eV": 0.28}, "shares_at_the_fermi_level_percent": {"Ca 3d": 27, "Ga 4p": 26, "Al 3p": 25, "Au 5d": 5, "Ga 4s": 3, "the rest": 14}, "states_at_the_fermi_level_per_eV_per_atom_of_its_element": {"Ca 3d": 0.29, "Au 5d": 0.052, "Ga 4s": 0.027, "Ga 4p": 0.27, "Al 3p": 0.27}}, "ground_state": {"method": "r²SCAN", "program": "our DFT code", "energy_above_hull_meV_per_atom": 52, "magnetic_order": "none"}, "notes_on_the_results": {"notes": ["Within 1.5 eV of the Fermi level the density of states, per eV and atom and averaged over about 0.1 eV, is highest (0.55) at −1.25 eV. It stays above half of that from −1.78 to −0.03 eV, which reaches beyond those 1.5 eV. Within 1.5 eV of the Fermi level it is lowest (0.18) at +0.75 eV."]}, "run_times": {"this_property": ["Our DFT code, r²SCAN single point with density of states, 2 runs (8 atoms, 405 k-points, 2,560-point k-mesh for the density of states): 25 to 61 s each on 16 vCPUs.", "Of these, the runs added for the analysis of the shells (methods run: r²SCAN) used 6.7 vCPU-minutes.", "Of these, the runs added for the analysis of the Fermi level (methods run: r²SCAN) used 16 vCPU-minutes.", "A calculation may also rest on runs that weren't added for it."]}}